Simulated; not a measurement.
{"formula": "Ba4Ga2O7", "space_group": "P2_1/c", "property": "elastic stiffness", "method": {"name": "r²SCAN, from the stresses under small strains with the atoms relaxed, at 0 K", "program": "dft", "known_error": "In our tests of r²SCAN on semiconductors and insulators without moments, the bulk modulus was typically 6% from the measured one (167 crystals), and the shear modulus 4%, mostly too high (57)."}, "notes": ["The remaining notes are on the crystal's structure and ground state.", "The gap in r²SCAN is typically 20 to 30% too narrow, by our tests."], "caution": "Some of these results are doubtful; see the notes after them.", "structure": {"cell": {"a": 17.72, "b": 10.683, "c": 7.293, "beta": 98.77}, "sites": [["Ba", "4e", 0.0773, 0.0841, 0.6754], ["Ba", "4e", 0.0964, 0.7144, 0.5066], ["Ba", "4e", 0.2452, 0.2142, 0.9566], ["Ba", "4e", 0.2503, 0.5452, 0.7945], ["Ba", "4e", 0.4043, 0.7365, 0.5486], ["Ba", "4e", 0.4194, 0.1044, 0.6696], ["Ga", "4e", 0.0661, 0.0737, 0.2036], ["Ga", "4e", 0.2652, 0.5599, 0.299], ["Ga", "4e", 0.4106, 0.071, 0.187], ["O", "2a", 0, 0, 0], ["O", "4e", 0.0064, 0.6559, 0.1816], ["O", "4e", 0.1001, 0.5682, 0.8381], ["O", "4e", 0.1418, 0.1848, 0.1793], ["O", "4e", 0.1827, 0.5344, 0.4186], ["O", "4e", 0.2609, 0.0613, 0.6176], ["O", "4e", 0.2842, 0.7196, 0.2319], ["O", "4e", 0.3445, 0.1773, 0.2837], ["O", "4e", 0.3524, 0.0023, 0.9682], ["O", "4e", 0.4254, 0.5638, 0.8481], ["O", "4e", 0.4946, 0.1603, 0.1497]], "relaxed_in": "r²SCAN", "starting_structure": "a measured one from the Crystallography Open Database"}, "values": {"bulk_modulus_GPa": null, "shear_modulus_GPa": null, "young_modulus_GPa": null, "poisson_ratio": null, "elastically_stable": null, "elastic_constants_GPa": null, "density_g_per_cm3": 5.85}, "ground_state": {"method": "r²SCAN", "program": "dft", "energy_above_hull_meV_per_atom": 0, "magnetic_order": "none"}, "notes_on_the_results": {"notes": ["A strain of about 1% moves atoms by up to 0.22 Å, too far for the stresses to be taken as linear in it, so there are no reliable elastic constants. The crystal is very soft along that motion, or unstable. Atoms of the site Ba1, counting that element's sites in the structure's order, move furthest, one of them roughly along [11−1], under the strain ε₂ = +1%, ε₄ = −1.5% (x along a and y in the plane of a and b).", "A linear fit to the stresses all the same gives, in GPa, C₁₁ = 66.3, C₁₂ = 25.4, C₁₃ = 25.8, C₂₂ = 105, C₂₃ = 16.6, C₃₃ = 72.5, C₄₄ = 26.6, C₅₅ = 33.2, C₆₆ = 41.3, C₁₅ = −5.7, C₂₅ = −13.5, C₃₅ = −14.5, C₄₆ = −4.2 (atoms relaxed under strains of about 1%, x along a and y in the plane of a and b). Hill's mean of those gives a bulk modulus of 39.9 GPa and a shear modulus of 30.4 GPa. These numbers may be far off, and don't count as results."]}, "run_times": {"this_property": ["r²SCAN relaxation in a fixed cell for the elastic constants, 2 runs (78 atoms, 16 k-points, 8 steps): 2.5 min each on 16 vCPUs (AMD EPYC).", "r²SCAN relaxation in a fixed cell for the elastic constants, 6 runs (78 atoms, 16 k-points): from 6 s (7 steps) to 8 s (8 steps) on one H100 GPU, summing to 46 s.", "Together these used 79 vCPU-minutes and 46 s of an H100."]}}